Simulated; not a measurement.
{"material": "amorphous Ge₄₅Te₅₀Se₅", "nominal_atomic_percent": {"Ge": 45.0, "Se": 5.0, "Te": 50.0}, "how_its_cells_were_made": "A learned potential (a NEP) cooled 6 melts of about 100 atoms (starting temperature 1200 K) at 0.7 to 2.1 K/ps, under 0.3 GPa, and another, PET-MAD, annealed them. VASP, in r²SCAN+rVV10 without spin, then relaxed each glass's atoms and volume at 0 K. The melts were cooled under a load, which was chosen to bring six trial glasses near their measured densities. So fast a quench leaves more disorder than a real glass has, and the composition may really crystallise or unmix.", "remarks": ["Some of these results are doubtful; see the notes after them."], "cell": "Number 5 of 5. One cell's values scatter about the glass's.", "atoms_in_the_cell": {"Ge": 45, "Se": 5, "Te": 50}, "structure": {"method": "A learned potential's quench, last relaxed in r²SCAN+rVV10 by our DFT code.", "cubic_cell_side_angstrom": 14.477, "positions_angstrom": {"Ge": [[5.32, 13.81, 13.61], [4.26, 2.39, 5.39], [4.64, 9.09, 1.25], [11.21, 11.74, 7.92], [0.38, 8.05, 2.29], [7.48, 6.18, 2.05], [14.41, 10.66, 13.33], [12.28, 0.55, 9.98], [14.09, 9.82, 9.76], [9.7, 6.51, 12.59], [3.47, 5.73, 7.0], [11.3, 5.4, 0.22], [11.73, 10.21, 1.94], [6.35, 8.17, 10.96], [3.32, 0.53, 12.07], [0.98, 12.91, 10.11], [3.76, 10.1, 12.76], [12.83, 5.01, 8.59], [11.93, 3.67, 3.67], [5.18, 1.51, 7.56], [1.52, 4.94, 11.14], [4.66, 7.07, 14.19], [3.28, 8.82, 9.32], [12.63, 1.77, 0.96], [9.95, 5.2, 4.81], [4.17, 12.14, 6.47], [9.1, 0.23, 10.93], [1.06, 2.59, 10.09], [0.35, 11.17, 4.86], [3.95, 5.73, 3.07], [8.41, 3.44, 12.47], [10.18, 10.23, 11.98], [6.57, 7.03, 8.73], [4.9, 2.14, 1.16], [12.23, 12.6, 2.29], [7.07, 2.93, 8.36], [1.98, 3.92, 0.35], [8.86, 6.66, 7.8], [7.8, 13.57, 5.02], [9.37, 14.42, 14.42], [0.7, 4.85, 4.54], [10.42, 8.15, 9.1], [14.31, 2.99, 13.99], [11.35, 13.31, 4.58], [4.33, 13.71, 3.41]], "Se": [[8.45, 5.28, 10.91], [4.49, 6.92, 11.82], [11.41, 7.67, 11.2], [6.84, 1.08, 14.36], [6.29, 5.33, 0.16]], "Te": [[3.31, 14.33, 1.0], [2.59, 14.06, 5.3], [12.85, 5.4, 5.88], [0.49, 1.03, 12.23], [0.85, 6.11, 8.85], [7.98, 8.6, 12.99], [8.5, 12.67, 12.45], [2.88, 0.73, 9.26], [9.56, 4.18, 7.44], [5.31, 11.43, 4.08], [5.1, 8.49, 7.16], [12.74, 8.75, 0.03], [10.0, 0.0, 8.5], [13.44, 4.71, 12.24], [2.52, 3.21, 2.81], [13.5, 1.44, 3.38], [13.53, 2.34, 8.32], [8.71, 12.87, 2.08], [9.88, 0.97, 4.95], [5.81, 11.09, 14.42], [0.82, 8.59, 11.71], [9.02, 10.34, 9.47], [3.88, 3.19, 13.21], [2.19, 10.12, 1.6], [13.34, 13.06, 6.29], [9.01, 7.68, 5.44], [7.94, 3.92, 3.26], [5.43, 4.86, 5.27], [1.98, 3.42, 6.56], [5.2, 4.77, 9.13], [6.33, 13.63, 7.48], [0.33, 12.56, 2.54], [12.58, 8.89, 7.76], [6.17, 1.05, 3.68], [2.08, 6.54, 0.18], [2.11, 7.15, 4.55], [12.22, 13.78, 14.43], [2.28, 12.35, 12.4], [12.92, 9.27, 4.11], [1.65, 10.87, 8.3], [9.77, 11.41, 5.58], [10.88, 1.94, 11.93], [9.14, 10.12, 1.71], [12.85, 11.68, 11.12], [10.24, 3.05, 1.33], [13.5, 5.23, 2.1], [5.15, 10.5, 10.46], [6.06, 8.05, 3.24], [9.96, 6.99, 1.99], [6.9, 1.78, 10.84]]}}, "density": {"method": "The volume that VASP's r²SCAN+rVV10 gave after the learned potential's quench.", "known_error": "It was about 4% under the measured density in 32 chalcogenide glasses and films.", "g_per_cm3": 5.5}, "thermal_conductivity": {"method": "Calculated by the harmonic theory of Allen and Feldman, in r²SCAN+rVV10 without spin, by our plane-wave PAW DFT code. That relaxed the cell's atoms again at its volume, to 0.003 eV/Å, and found its force constants by perturbation theory, at 300 eV and Γ. They were interpolated to 4×4×4 wavevectors. The long-ranged forces of the Born charges are left out in this cell, where the filled and empty levels at that k-point, which may be a defect's, lie within 0.5 eV, and the levels there are smeared by 0.05 eV. A mode's diffusivity sums its couplings to the others by the heat flux, and we gave that sum's delta function a Gaussian's standard deviation of 0.32 meV, which is four spacings of the lower half of the modes. The modes have Bose–Einstein statistics, and the structure is frozen at every temperature. Anharmonicity, the long free paths of sound waves, any electrons' heat and a film's interfaces are left out.", "known_error": "It usually reads low, and it failed its check on changes. For about 35 chalcogenide glasses and films at room temperature, it gave a median of about 0.75 of the measured value, and 0.6 to 1.15 for eight in ten. Most bulk selenides read about 0.7, as did Ge₂Sb₂Te₅, the best-measured film, while one laboratory's films and two Te-rich glasses mostly read high. It followed the changes among bulk Ge–Ga–Se glasses, but among like tellurides it did worse than assuming none. Other temperatures are unchecked, and many such glasses soften or crystallise below 600 K.", "at_300_k_w_per_m_k": 0.173, "along_x_y_and_z_at_300_k_w_per_m_k": [0.184, 0.169, 0.166], "by_temperature_w_per_m_k": {"100 K": 0.16, "150 K": 0.168, "200 K": 0.171, "250 K": 0.172, "300 K": 0.173, "400 K": 0.174, "500 K": 0.174, "600 K": 0.174}}, "notes_on_the_results": {"remarks": ["2 of the 6 melts showed Bragg peaks at first, and ended amorphous only when cooled again, faster.", "1 of the 6 melts ended with crystallites or stacked layers, and is left out."]}, "run_times": ["r²SCAN+rVV10 relaxation, perturbation theory and Allen–Feldman sums in our DFT code (100 atoms): 834 s on 16 vCPUs (AMD EPYC)."]}